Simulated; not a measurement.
{"material": "amorphous Si₈₇La₁₃ oxide", "family": "silicate glasses and oxynitrides", "design": {"base": "Si", "second": "La", "second_percent": 13, "third": null, "third_percent": 0, "fourth": null, "fourth_percent": 0, "nitrogen": 0}, "nominal_atomic_percent": {"La": 4.43, "O": 65.93, "Si": 29.64}, "method": "The learned potential PET-MAD-S 1.6 cooled 6 melts of about 99 atoms (starting temperature 4000 to 4400 K) at 88 to 97 K/ps, with its pressure corrected to DFT's, to 45% of their starting temperature, and then to 300 K in a few ps. r²SCAN+rVV10 then relaxed each glass's atoms and volume at 0 K. Springs kept the hot anions from pairing. So fast a quench leaves more disorder than a real glass has, and the composition may really crystallise or unmix. VASP then calculated the cells in r²SCAN+rVV10 at one k-point, without spin. A cell counts as relaxed if no force is over 0.15 eV/Å. A learned potential proposes how the ions follow a strain or a field, and directions in which it slides are pinned. That can leave one cell's modulus a fifth too high. The moduli are Voigt's averages, an upper bound. Neighbours are counted within 1.32 times the cation's usual distance to its three nearest anions, and their means are over the cations. The mean bond length averages each kind of bond's median. The formation energy is from the elements' crystals and molecules, whose runs had their own cutoff and k-meshes, with no correction. ε∞ and the Born charges are plain r²SCAN's. The spectrum is VASP's r²SCAN+U, with a U of 3 eV on La's 4f shell, in Dudarev's form. It is of independent electrons on a 2×2×2 mesh, with the empty bands raised by HSE06's shift from r²SCAN+U's levels. Tauc's line is fitted where α is 30,000 to 200,000 per cm, and no gap is given where it ends well below the cells' lowest transitions. The index is at 633 nm, from ε∞ in a finite field, with that spectrum's dispersion.", "check_against_measurements": {"summary": "Against measurements on dense films and bulk glasses of oxides and oxynitrides, this method's mean error, and its root-mean-square error in a change, were: density 1% low and 5% (45 cases); Young's modulus 18% low and 21% (29 cases); index 1% high and 3% (34 cases); dielectric constant κ 3% low and 37% (76 cases); Tauc gap 13% low and 23% (31 cases, and 1 with no value). Over amorphous materials of all sorts, they were 1% high and 2% for 50 bond lengths, and 1% high and 13% for 53 coordination numbers. No formation energy or thermal conductivity was compared. Those cases had no U on La, so the Tauc gap and the index with it haven't been compared with measurements.", "properties": {"density": {"bar": "met", "least_change_taken_as_resolved": "12%"}, "Young's modulus": {"bar": "missed, with an error in a change of 21% (23% among films), against a bar of 11% and 64% for predicting no change", "least_change_taken_as_resolved": "26%"}, "refractive index": {"bar": "missed, with an error in a change of 4.1% among films, against a bar of 3.5% and 19% for predicting no change", "least_change_taken_as_resolved": "7%"}, "dielectric constant κ": {"bar": "missed, with an error in a change of 37% (45% among films), against a bar of 15% and 90% for predicting no change", "least_change_taken_as_resolved": "57%"}, "Tauc gap": {"bar": "missed, with an error in a change of 23%, against a bar of 9% and 39% for predicting no change", "least_change_taken_as_resolved": "26%"}, "mean bond length": {"bar": "missed, with an error in a change of 2.7% among films, against a bar of 2% and 22% for predicting no change", "least_change_taken_as_resolved": "4%"}, "mean coordination number": {"bar": "missed, with an error in a change of 13% (15% among films), against a bar of 10% and 69% for predicting no change", "least_change_taken_as_resolved": "17%"}}}, "density_g_per_cm3": {"mean": 2.808, "standard_error": 0.053, "cells": 6}, "youngs_modulus_gpa": {"mean": 68.132, "standard_error": 2.482, "cells": 6}, "refractive_index": {"mean": 1.55, "standard_error": 0.014, "cells": 4}, "static_dielectric_constant": {"mean": 5.852, "standard_error": 0.384, "cells": 4}, "tauc_gap_ev": {"mean": 6.68, "standard_error": 0.084, "cells": 4}, "mean_coordination": {"mean": 4.271, "standard_error": 0.062, "cells": 6}, "mean_bond_length_angstrom": {"mean": 1.777, "standard_error": 0.022, "cells": 6}, "formation_energy_ev_per_atom": {"mean": -3.071, "standard_error": 0.009, "cells": 6}, "reuss_lower_bound_on_youngs_modulus_gpa": 60.657, "neighbours": {"La": {"O": {"number": 6.077, "median_distance_angstrom": 2.479}}, "O": {"La": {"number": 0.402, "median_distance_angstrom": 2.479}, "Si": {"number": 1.804, "median_distance_angstrom": 1.62}}, "Si": {"O": {"number": 4.006, "median_distance_angstrom": 1.62}}}, "spectrum": {"note": "Near and below the gap it includes the defect states that so fast a quench leaves.", "photon_energy_ev": [5.7, 6.2, 6.7, 7.2, 7.7, 8.2, 8.7, 9.2, 9.7], "epsilon_2": [0.0, 0.006, 0.044, 0.1, 0.331, 0.659, 1.018, 1.196, 1.344]}, "notes_on_the_results": {"remarks": ["HSE06's highest filled and lowest empty levels at Γ, which may be a defect's, lie 6.41, 5.92, 5.75, 6.00 eV apart in the cells. It puts the six levels on each side of the gap 1.17 eV further apart, on average, than r²SCAN+U does.", "Tauc's line is fitted to the cells' mean r²SCAN+U spectrum of independent electrons, raised by that much, where α is 30,000 to 200,000 cm⁻¹. α first reaches 10,000 cm⁻¹ at 6.85 eV and 100,000 cm⁻¹ at 7.95 eV.", "The cells' own indices are 1.524, 1.566, 1.527, 1.582, and those cells' mean density is 2.822 g/cm³."]}, "run_times": ["melt and quench on the learned potential PET-MAD-S 1.6 (with VASP's single points, to correct its pressure), 6 runs (97 to 102 atoms): 6,422 to 8,557 s each on 4 vCPUs (AMD EPYC).", "r²SCAN+rVV10 relaxation in VASP, 6 runs (97 to 102 atoms): 268 to 2,185 s each on 16 vCPUs (AMD EPYC, Intel Xeon).", "r²SCAN response to a field in VASP, 4 runs (97 to 102 atoms): 1,085 to 2,653 s each on 16 vCPUs (AMD EPYC, Intel Xeon).", "r²SCAN+rVV10 force constants in VASP, 4 runs (97 to 102 atoms): 652 to 1,025 s each on 16 vCPUs (AMD EPYC).", "r²SCAN+rVV10 elastic constants in VASP, 6 runs (97 to 102 atoms): 946 to 2,690 s each on 16 vCPUs (AMD EPYC, Intel Xeon).", "HSE06 levels in VASP, 4 runs (97 to 102 atoms): 158 to 216 s each on 16 vCPUs (AMD EPYC, Intel Xeon).", "r²SCAN response to a field in VASP (again, by damped steps, as the Born charges had missed their sum rule) (102 atoms): 2,249 s on 16 vCPUs (AMD EPYC).", "r²SCAN+U levels in VASP, 4 runs (97 to 102 atoms): 163 to 296 s each on 4 vCPUs (AMD EPYC, Intel Xeon).", "r²SCAN+U optical spectrum in VASP, 4 runs (97 to 102 atoms): 365 to 671 s each on 16 vCPUs (AMD EPYC)."]}